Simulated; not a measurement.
{"formula": "EuSe", "space_group": "Fm-3m", "property": "the electronic and static permittivities, Born charges and optical vibrations at Γ", "method": {"name": "the dielectric response, starting from the crystal as relaxed in r²SCAN0", "program": "our DFT code", "run_in": "PBEsol+U", "as_run": ["A magnet's response isn't set up here in r²SCAN0, and r²SCAN gave no gap of 0.3 eV or more, so the crystal was relaxed again in PBEsol+U, with a U of 8.8 eV on Eu. Its cell is then 4.2% smaller, and its gap on the k-mesh is 1.35 eV."], "in_general": "Perturbation theory gives the electronic permittivity and, except in most magnets, the Born charges. Where it can't take the ground state's functional, another stands in. Harmonic vibrations give the ions' part. Against measurements, r²SCAN's electronic permittivity was typically 5% off (HSE06's 2%), at worst 31% high or 66% low, and the top frequency 3%. Across 120 crystals, r²SCAN's static permittivity was typically 4% off below 20, and 21% above. Our DFT code gives the electrons' response and force constants. A repeat uses VASP. Our own scripts take slopes where runs give only forces or Berry phases, impose symmetry and sum rules, find the modes, and apply Gonze and Lee's formulas.", "caveats": ["In our tests on other crystals, without a U, PBEsol's electronic permittivity was typically 10% above measurement, and more at narrow gaps."]}, "caution": "Some of these results are doubtful; see the notes after them.", "structure": {"cell": {"a": 6.216}, "sites": [["Eu", "4a", 0, 0, 0], ["Se", "4b", 0.5, 0.5, 0.5]], "relaxed_in": "r²SCAN0", "starting_structure": "a measured one from the Crystallography Open Database"}, "values": {"electronic_permittivity": 6.58, "static_permittivity": 13.7, "refractive_index": 2.565, "birefringence": 0, "lowest_optical_vibration_at_Γ_in_cm⁻¹": 123, "highest_vibration_at_Γ_without_the_longitudinal_shift_in_cm⁻¹": 123, "highest_vibration_at_Γ_with_the_longitudinal_shift_in_cm⁻¹": 177}, "notes_on_the_results": {"notes": ["A magnet's response isn't set up here in r²SCAN0, and r²SCAN gave no gap of 0.3 eV or more, so the crystal was relaxed again in PBEsol+U, with a U of 8.8 eV on Eu. Its cell is then 4.2% smaller, and its gap on the k-mesh is 1.35 eV. In our tests on other crystals, without a U, PBEsol's electronic permittivity was typically 10% above measurement, and more at narrow gaps.", "Our DFT code calculated the response to a field and the vibrations at Γ by perturbation theory in PBEsol+U, for the relaxed crystal, in its magnetic order and averaged over that order's domains. The k-mesh may be coarse for the vibrations. It wasn't refined further, since a small error in their forces would change the static permittivity by under 4%.", "Electronic permittivity ε∞, with the ions held: 6.58. Well below the gap and above the vibrations, the mean gives a refractive index of 2.565.", "Born charges in e, as means over directions: Eu +2.56, Se −2.56.", "Static permittivity, with the ions free and the cell held: 13.7. The ions' part comes from the vibration at 123 cm⁻¹, whose kinetic energy is 66% Se and 34% Eu.", "Optical vibrations at Γ, without the longitudinal shift, in cm⁻¹: 123* (×3). Those marked * are infrared-active. With the field that a long polar wave brings, the highest frequency in any direction is 177 cm⁻¹."], "on_the_method": {"caveats": ["Our DFT code calculated the response to a field and the vibrations at Γ by perturbation theory in PBEsol+U, for the relaxed crystal, in its magnetic order and averaged over that order's domains. The k-mesh may be coarse for the vibrations. It wasn't refined further, since a small error in their forces would change the static permittivity by under 4%."]}}, "run_times": {"this_calculation": ["Our DFT code, r²SCAN single point (4 atoms, 108 k-points, spin-polarised): 10 s on 4 vCPUs (Intel Xeon).", "Our DFT code, r²SCAN relaxation, 2 runs (4 atoms, spin-polarised): 21 s (392 k-points, 5 steps) and 28 s (2,048 k-points, 3 steps) on 16 vCPUs.", "Our DFT code, PBEsol+U single point, 2 runs (4 atoms, spin-polarised): 5 s (108 k-points) and 11 s (392 k-points) on 4 vCPUs (Intel Xeon).", "Our DFT code, PBEsol+U relaxation (4 atoms, 108 k-points, spin-polarised, 5 steps): 14 s on 4 vCPUs (Intel Xeon).", "Our DFT code, PBEsol+U single point with band energies, 2 runs (4 atoms, 392 k-points, spin-polarised): 7 s (bands at 8 k-points) and 10 s (bands at 68 k-points) on 4 vCPUs (Intel Xeon).", "Our DFT code, PBEsol+U DFPT Γ-point phonons, permittivity and Born charges with their ground state (4 atoms, 196 k-points, 256-point k-mesh for the field's response in a reduced basis, spin-polarised): 2.3 min on 16 vCPUs (Intel Xeon).", "Together these used 53 vCPU-minutes."]}}